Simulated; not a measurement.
{"formula": "CaAg5Sn2", "space_group": "Immm", "property": "optical response and colour of a metal", "method": {"name": "r²SCAN", "program": "dft", "known_error": "In our tests on 21 metals, its reflectance near 633 nm missed the measured one by 4 percentage points in the median, but by 19 to 28 in copper, TiN and AuAl₂, and in an earlier test by 38 in VN."}, "notes": ["The spectrum is that of independent particles, without local fields or spin–orbit coupling. The free electrons' damping isn't calculated, but taken as 0.1 eV. The transitions between bands are smeared by 0.1 eV, and their lifetimes, which would smooth peaks and dips, are left out.", "A reflectance is a flat surface's at normal incidence, and the colour is that of its mirror reflection in daylight. They and ε are means over polarisations. The film is free-standing and has that mean ε, and the sunlight is AM1.5G. The sphere is far smaller than the wavelength, and a value for a range is a mean over photon energy.", "r²SCAN puts the filled d bands of Ag too high, so any transitions from them begin too low, in a true metal by some tenths of an eV.", "The lowest plasmon is taken as the first energy at which ε₁ rises through zero with an ε₂ under 2, or under 5 if that zero is sharp. The strongest peak of energy loss can lie far higher. Over 8 eV ε₁ often grazes zero, so the plasmon can be many eV wide, and another zero could have counted. Its energy hasn't been tested against measurement.", "The remaining notes are on the crystal's structure and ground state.", "r²SCAN puts grey tin, the reference for Sn, about 0.1 eV per atom too far below white tin, the metal (against the real difference in Mehl et al., arXiv:2010.07168). So a metal's formation energy can be about 0.1 eV too high for each Sn atom, as our fit to measured intermetallics also finds, with a wide scatter. That changes its energy above the hull only where elemental Sn is a competing phase."], "structure": {"cell": {"a": 4.305, "b": 7.816, "c": 10.553}, "sites": [["Ca", "2a", 0, 0, 0], ["Ag", "2d", 0.5, 0, 0.5], ["Ag", "8l", 0, 0.1812, 0.3653], ["Sn", "4j", 0.5, 0, 0.2375]], "relaxed_in": "r²SCAN", "starting_structure": "a calculated one from the Alexandria database"}, "values": {"unscreened_plasma_energy_of_free_electrons_eV": 5.28, "least_unscreened_plasma_energy_over_polarisations_eV": 5.1, "polarisation_of_plasmon_and_onset": "none, as they are those of the mean ε", "lowest_plasmon_eV": 9.37, "interband_onset_eV": null, "reflectance_percent": {"450 nm": 46, "550 nm": 62, "633 nm": 65, "650 nm": 65}, "permittivity_at_633_nm": {"ε1": -8.1, "ε2": 14}, "interband_ε2": {"0.5 eV": 47, "0.75 eV": 39, "1 eV": 26, "1.25 eV": 22, "1.5 eV": 19, "2 eV": 14, "3 eV": 9.4, "5 eV": 4.9}, "plasmonic_quality_−ε1/ε2_at_633_nm": 0.57, "colour_CIELAB": {"L*": 82, "a*": 0, "b*": 13, "C*": 13}, "sunlight_absorbed_by_an_opaque_piece_percent": 35, "daylight_through_a_10_nm_film_percent": 35, "width_of_hyperbolic_range_eV": 0.0, "absorption_of_a_small_sphere_in_water_um2_per_um3": {"400 to 700 nm": 25, "700 to 1350 nm": 5.4}, "mean_interband_ε2_from_800_to_2500_nm": 29}, "ground_state": {"method": "r²SCAN", "program": "dft", "energy_above_hull_meV_per_atom": 99, "magnetic_order": "none"}, "notes_on_the_results": {"notes": ["The free electrons' plasma energy is 5.28 eV (5.6 along a, 5.1 along b and 5.1 along c). With the transitions between bands, the lowest plasmon lies at 9.37 eV, where the mean ε₁ rises through zero and ε₂, with the free electrons' part, is 1.6. By axis, the lowest plasmons are: 8.00 eV along a, none under 8 eV along b and none under 8 eV along c.", "The mean ε₂ of the transitions between bands is already over 1 at 0.3 eV, the lowest energy that is looked at, so no onset is given. A clear window, in which it stays under 1 just above the plasmon, is looked for only where the plasmon lies under 5 eV.", "At 633 nm, by axis, ε is −8.3 + 9.7i along a, −13 + 11i along b and −2.7 + 22i along c. Depending on the polarisation, it reflects 64% along a, 73% along b and 57% along c, a contrast of 15 points by the unrounded values.", "The absorption of a small sphere of it in water has no strong, clear peak between 0.5 and 5 eV, but rises to 105 μm² per μm³ by 5 eV. The sphere's plasmon needs ε₁ near −3.5 and a small ε₂."]}, "run_times": {"this_property": ["r²SCAN single point with independent-particle optics (8 atoms, 320 k-points, 80-point k-mesh for the optics, 125 bands, k·p interpolation between the k-points): 76 s on 4 vCPUs (AMD EPYC)."]}}